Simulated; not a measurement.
{"formula": "La2AuC2", "space_group": "C2/c", "property": "relaxed structure and formation energy", "method": {"name": "r²SCAN", "program": "dft", "known_error": "On alloys and other crystals with few anions or none in our tests, it missed measured formation enthalpies by 0.05 eV per atom and volumes by 1.5% on average. Its competing phases and elements may have used any of our builds. Put on one zero, their energies agreed within 0.13 meV per atom in nine of ten, but about one magnetic run in fifty ended in another state."}, "notes": ["A learned potential took the relaxation's first steps, and DFT finished it. No distortion of lower symmetry was looked for, except any that an order of spins or orbitals brings, so the crystal may be unstable against one.", "The values with spin–orbit coupling rest on a further run, with no atom moved. All the others leave it out.", "The hull is built from a list of measured and predicted phases of these elements, in the same method. Most of those were relaxed by a learned potential and then loosely by DFT, which in a few left the potential's cell as it was.", "In our tests the cohesive energies of 22 transition metals missed by 0.4 eV per atom on average, and a compound carries its elements' errors in proportion.", "The states at the Fermi level are averaged over about 0.1 eV.", "The formation energy is relative to double hcp La, fcc Au and graphite.", "Our list of phases has no other structure of this formula, so none was compared."], "caution": "Some of these results are doubtful; see the notes after them.", "values": {"formation_energy_eV_per_atom": -0.525, "energy_above_hull_meV_per_atom": 29, "cohesive_energy_eV_per_atom": 5.83, "band_gap_eV": 0.0, "states_at_fermi_level_per_eV_per_atom": 0.55, "unenhanced_sommerfeld_coefficient_mJ_per_K2_per_mol_of_atoms": 1.3, "density_g_per_cm3": 7.58, "volume_Å3_per_atom": 21.85, "magnetic_order": "none", "formation_energy_with_spin_orbit_eV_per_atom": -0.519, "band_gap_with_spin_orbit_eV": 0.0, "states_at_fermi_level_with_spin_orbit_per_eV_per_atom": 0.55, "dimensions_of_bonding": 3, "is_polar": false, "nearest_neighbours_Å": {"C–C": 1.32, "La–C": 2.5, "La–Au": 3.16}, "neighbours": {"La": "5 C at 2.50 to 2.91 Å, 3 Au (1 at 3.16, 1 at 3.20 and 1 at 3.28 Å) and 4 La (2 at 3.82 and 2 at 3.88 Å)", "Au": "6 La (2 at 3.16, 2 at 3.20 and 2 at 3.28 Å)", "C": "1 C at 1.32 Å and 5 La at 2.50 to 2.91 Å"}, "shortest_distances_of_other_pairs_Å": {"Au–Au": 3.84}, "lowest_mixture_of_other_formulas": [{"formula": "LaC2", "space_group": "C2/c", "share_of_atoms": 0.6, "formation_energy_eV_per_atom": -0.324, "structure_is_from": "Alexandria"}, {"formula": "LaAu", "space_group": "Cmcm", "share_of_atoms": 0.4, "formation_energy_eV_per_atom": -0.9, "structure_is_from": "the Materials Project"}], "energy_above_that_mixture_meV_per_atom": 29}, "structure": {"cell": {"a": 14.647, "b": 4.279, "c": 7.149, "beta": 102.77}, "sites": [["La", "8f", 0.1446, 0.1763, 0.1355], ["Au", "4e", 0, 0.6635, 0.25], ["C", "8f", 0.227, 0.3687, 0.5271]], "relaxed_in": "r²SCAN", "before_relaxation": {"source": "a calculated one from the Alexandria database", "space_group": "C2/c", "cell": {"a": 14.788, "b": 4.27, "c": 7.124, "beta": 102.65}, "sites": [["La", "8f", 0.1459, 0.175, 0.1364], ["Au", "4e", 0, 0.6576, 0.25], ["C", "8f", 0.2269, 0.3701, 0.5271]]}}, "notes_on_the_results": {"notes": ["In a separate calculation of its elastic constants at 0 K, a strain lowered the structure's energy, so it came out mechanically unstable. These values are for it undistorted.", "Through its 5 C, La shares faces with 2 La, edges with 5 La, and corners with 4 La (La–C–La 107 to 113°). That count leaves out Au.", "The LaC₂ in the mixture lies 2 meV per atom below a measured form, which is in space group I4/mmm (COD 4124622).", "No lower state came from starting with parallel spins."]}, "run_times": {"relaxation_and_ground_state": ["The learned potential PET-MAD, first guess at the structure, which DFT may not use (10 atoms): 9 s on 4 vCPUs (AMD EPYC).", "r²SCAN single point, 2 runs (10 atoms): 10 s (160 k-points, light settings) and 21 s (48 k-points, spin-polarised) on 4 vCPUs (AMD EPYC).", "r²SCAN single point, 3 runs (10 atoms): from 9 s (160 k-points, spin-polarised, light settings) to 13 s (432 k-points) on 16 vCPUs (AMD EPYC), summing to 32 s.", "r²SCAN relaxation (10 atoms, 200 k-points, 7 steps): 19 s on 16 vCPUs (AMD EPYC).", "r²SCAN single point with band energies (10 atoms, 225 k-points, bands at 282 k-points): 17 s on 16 vCPUs (AMD EPYC).", "r²SCAN single point with density of states (10 atoms, 80 k-points, 640-point k-mesh for the density of states): 9 s on 16 vCPUs (AMD EPYC).", "r²SCAN+SOC single point with density of states (10 atoms, 80 k-points, 640-point k-mesh for the density of states): 41 s on 16 vCPUs (AMD EPYC).", "Together these used 34 vCPU-minutes."]}}